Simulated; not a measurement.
{"formula": "C12H36Cl3CrO6S6", "space_group": "R-3", "property": "band gap and magnetic moments under pressure", "method": {"name": "r²SCAN+rVV10, from cells of slightly less and more volume with the shape and atoms relaxed, at 0 K", "program": "dft", "known_error": "In our tests of r²SCAN on nine mostly stiff crystals without moments, the gap's dE/d ln V was on average 1.0 eV from the measured one and its dE/dP 7 meV per GPa, though a soft crystal's error per GPa can be many times that, and those tests say nothing of a magnet's slopes."}, "notes": ["Its molecules, chains or layers are only weakly bound to one another, so the modulus, and any slope per GPa, is rough.", "The remaining notes are on the crystal's structure and ground state.", "Without a U, the gap in r²SCAN+rVV10 of a compound with moments on an open d shell can be several times too narrow.", "r²SCAN+rVV10 can choose the wrong magnetic order, or give one to a crystal that really has none."], "caution": "Some of these results are doubtful; see the notes after them.", "structure": {"cell": {"a": 10.494, "c": 20.639}, "sites": [["Cr", "3a", 0, 0, 0], ["H", "18f", 0.0175, 0.2544, 0.6809], ["H", "18f", 0.0147, 0.8047, 0.1871], ["H", "18f", 0.0429, 0.6275, 0.4833], ["H", "18f", 0.0488, 0.4368, 0.9588], ["H", "18f", 0.0345, 0.2602, 0.4925], ["H", "18f", 0.0448, 0.8539, 0.3909], ["C", "18f", 0.0153, 0.7474, 0.3693], ["C", "18f", 0.0235, 0.7247, 0.1561], ["O", "18f", 0.0416, 0.1725, 0.9463], ["S", "18f", 0.0543, 0.5801, 0.7456], ["Cl", "3b", 0, 0, 0.5], ["Cl", "6c", 0, 0, 0.2501]], "relaxed_in": "r²SCAN+rVV10", "starting_structure": "a measured one from the Crystallography Open Database"}, "values": {"gap_slope_with_pressure_meV_per_GPa": 34.5, "gap_slope_with_log_volume_eV": -0.45, "least_direct_gap_slope_with_log_volume_eV": -0.51, "log_moment_slope_with_log_volume": 0.01, "hydrostatic_bulk_modulus_GPa": 13.1}, "ground_state": {"method": "r²SCAN+rVV10", "program": "dft", "energy_above_hull_meV_per_atom": 128, "band_gap_eV": 3.44, "magnetic_order": "ferromagnetic", "kind_of_order_is_decided_in_this_method": false}, "notes_on_the_results": {"notes": ["With 2% less and more volume (steps of 0.02 in ln V), and the shape and atoms relaxed, in the same magnetic order, the pressure changes by +0.28 and −0.24 GPa, which is a bulk modulus of 13.1 GPa. Each 1% of volume changes a by 0.07% and c by 0.85%.", "The r²SCAN+rVV10 gap changes by +9 meV when squeezed and by −9 meV when stretched, so dE/d ln V is −0.45 eV and dE/dP is 34.5 meV per GPa.", "The least direct gap changes by +11 meV when squeezed and by −9 meV when stretched, so its dE/d ln V is −0.51 eV and its dE/dP is 38.8 meV per GPa.", "The integral of the spin density's size, which is 0.05 μB per atom, changes by −0.02% when squeezed and by +0.02% when stretched, so d ln m/d ln V is 0.01. The net moment doesn't change.", "A slope of under 1 eV in the volume is within the method's error, so even its sign is unsure.", "The remaining notes are on the crystal's structure and ground state.", "The magnetic order is undecided, since the lowest states are too close to rank with confidence. The spins lie 9.2 Å or more apart and hardly couple, so they would be paramagnetic at all but the lowest temperatures."]}, "run_times": {"this_property": ["r²SCAN+rVV10 relaxation in a fixed cell, 5 runs (64 atoms, 4×4×4 k-mesh, spin-polarised): from 24 s (2 steps) to 4.5 min (8 steps) on 16 vCPUs, summing to 8.1 min.", "r²SCAN+rVV10 single point with band energies, 3 runs (64 atoms, 4×4×4 k-mesh, spin-polarised): from 13 s (bands at 9 k-points) to 61 s (bands at 32 k-points) on 16 vCPUs, summing to 94 s.", "Together these used 2.6 vCPU-hours."]}}